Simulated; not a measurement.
{"formula": "Cs5AgBr4", "space_group": "I4/mmm", "property": "electric field gradients and quadrupole couplings", "method": {"name": "r²SCAN+rVV10", "program": "dft", "known_error": "In our tests on 74 crystals, 83 quadrupole couplings of various elements lay typically 10% from the measured ones, and within 25% four times in five, though small ones can be far off."}, "notes": ["The gradients are for atoms at rest. Vzz is the tensor's principal value of largest size. A coupling is the size of eQVzz/h, for the isotope's tabulated quadrupole moment Q (Stone, IAEA, INDC(NDS)-0833, 2021). A site's number counts its element's sites in the structure's order.", "The remaining notes are on the crystal's structure and ground state.", "r²SCAN+rVV10 puts Cu's and Ag's filled d levels too high, so such a compound's gap is typically 1 to 2 eV too narrow, and can close."], "structure": {"cell": {"a": 5.13, "c": 36.317}, "sites": [["Cs", "2a", 0, 0, 0], ["Cs", "4e", 0, 0, 0.2], ["Cs", "4e", 0, 0, 0.3984], ["Ag", "2b", 0, 0, 0.5], ["Br", "4e", 0, 0, 0.1003], ["Br", "4e", 0, 0, 0.2993]], "relaxed_in": "r²SCAN+rVV10", "starting_structure": "a calculated one from the Alexandria database"}, "values": {"sites": {"Cs1": {"Vzz_1e21_V_per_m2": -2.41, "asymmetry": 0.0, "isotope": "133Cs", "quadrupole_coupling_size_MHz": 0.2, "highest_NQR_line_MHz": 0.043}, "Cs2": {"Vzz_1e21_V_per_m2": -0.37, "asymmetry": 0.0, "isotope": "133Cs", "quadrupole_coupling_size_MHz": 0.031, "highest_NQR_line_MHz": 0.007}, "Cs3": {"Vzz_1e21_V_per_m2": 1.45, "asymmetry": 0.0, "isotope": "133Cs", "quadrupole_coupling_size_MHz": 0.121, "highest_NQR_line_MHz": 0.026}, "Ag": {"Vzz_1e21_V_per_m2": 0.11, "asymmetry": 0.0}, "Br1": {"Vzz_1e21_V_per_m2": 0.04, "asymmetry": 0.0, "Vzz_axis": "along c (towards a neighbouring Cs)", "isotope": "79Br", "quadrupole_coupling_size_MHz": 0.3, "highest_NQR_line_MHz": 0.15}, "Br2": {"Vzz_1e21_V_per_m2": -0.165, "asymmetry": 0.0, "Vzz_axis": "along c (towards a neighbouring Cs)", "isotope": "79Br", "quadrupole_coupling_size_MHz": 1.23, "highest_NQR_line_MHz": 0.616}}}, "ground_state": {"method": "r²SCAN+rVV10", "program": "dft", "energy_above_hull_meV_per_atom": 84, "magnetic_order": "none"}, "notes_on_the_results": {"notes": ["By Löwdin's projections, Br1's p orbital along the axis of Vzz holds 1.82 electrons, and the two across it 1.82 each on average; Br2's p orbital along the axis of Vzz holds 1.82 electrons, and the two across it 1.82 each on average. These counts move charge from anions to cations, so they compare only between sites with like neighbours, and to about 0.03 electron. In our tests an imbalance of under 0.2 electron followed the gradient poorly."]}, "run_times": {"this_property": ["r²SCAN+rVV10 single point with electric field gradients (10 atoms, 81 k-points): 33 s on 4 vCPUs (Intel Xeon).", "r²SCAN+rVV10 single point (10 atoms, 81 k-points): 35 s on 4 vCPUs (Intel Xeon).", "Together these used 4.5 vCPU-minutes."]}}